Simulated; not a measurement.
{"series": "Bi through openings in monolayer 1T-HfSe₂", "what_changes": "the opening", "about": "These values are gathered from the members' own records, and the series may have further members that aren't given here. A pair of members is compared in the methods that have both. The methods disagree on it if two put it in opposite orders, each by more than any stated margin, and it's otherwise too close to tell if one is within that margin. Signs are counted likewise. A percentage is null where the mean size is within the margin. Agreement between methods doesn't show that they're right.", "quantities": [{"quantity": "the barrier for one neutral atom to pass through, from where it lands on the upper face (0 where it falls into the opening; a low one can hide a deep trap, as it leaves out the energy to get away), in eV", "methods_and_checks": ["Plane-wave PAW DFT in our DFT code, on a neutral, free-standing sheet. r²SCAN+rVV10 (in TaS₂ and NbS₂, rev-vdW-DF2) relaxed the minima and paths, which the learned potential PET-MAD-S 1.6 proposed, and the other functionals are single points at its structures. The barriers are unchecked, as we found no measured one for a metal's passage through a known opening. Against related measurements, mostly on supported sheets or bulk crystals, r²SCAN+rVV10 missed two of our marks. Taking a top under the free atom's energy plus 0.3 eV as passable, it gave 4 of 5 reported outcomes (3 of them inferred with DFT's help), but not the only one that was blocked, Au at bilayer silica. For K on graphene it gave a binding 46% (0.46 eV) stronger, and a height just over 7% lower, than those on graphite, against marks of 25% and 7%. It met our marks on 6 bond lengths in graphene's holes (1.2% off on average; 4 are EXAFS fits of N-doped carbon powders) and on adatoms' sites and magnetism (5 of 6 right, but not Co's site). The search can miss a lower path or minimum. A second one, with other random starts and twice the effort, moved 5 of 58 random cases' barriers by over 0.1 eV: one down by 0.4 eV (53%), and four up by 8 to 14%. Another learned potential led DFT to a barrier over 0.1 eV lower in 2 of 27 (by 4 to 5%), and to such a deeper minimum in 1 of 28 (by 7% of its binding). Cells about twice as large moved 10 barriers by 0.05 eV on average (1.5% of their mean, but 45% of the smallest), and their binding energies by up to 7%, though the cases that depend most on the k-mesh weren't among them. In 4 cases VASP, on the same structures, differed by up to 0.02 eV in the barrier (at most 8%) and up to 0.13 eV in the binding energy (29% of that one)."], "members": [{"member": "no defect", "note": "In r²SCAN+rVV10 the cell's moment is 3 μB at the upper landing and 1 at the top, so the barrier assumes that the spin changes freely on the way. The finer k-mesh moved r²SCAN+rVV10's binding energy from 0.45 to 0.26 eV, so it probably depends on the cell's size too. On that mesh the guest leaves a band partly filled, which at this coverage costs an energy that a lone atom wouldn't pay. The finer k-mesh moved r²SCAN+rVV10's barrier from 2.60 to 3.27 eV, so it probably depends on the cell's size too. On that mesh the guest leaves a band partly filled, which at this coverage costs an energy that a lone atom wouldn't pay.", "r²SCAN+rVV10": 3.27, "HSE06+rVV10": 3.07, "rev-vdW-DF2": 2.55, "RPBE": 2.79}, {"member": "one Se vacancy in the upper face", "note": "The finer k-mesh moved r²SCAN+rVV10's binding energy from 2.42 to 2.96 eV, so it probably depends on the cell's size too. The finer k-mesh moved r²SCAN+rVV10's barrier from 3.54 to 4.38 eV, so it probably depends on the cell's size too.", "r²SCAN+rVV10": 4.38, "HSE06+rVV10": 4.26, "rev-vdW-DF2": 3.83, "RPBE": 3.88}, {"member": "two Se vacancies, one in each face and as close as they can be", "note": "In r²SCAN+rVV10 the opening holds the atom 3.6 eV more tightly than the perfect sheet does, so getting away costs more than passing. The finer k-mesh moved r²SCAN+rVV10's binding energy from 3.25 to 3.88 eV, so it probably depends on the cell's size too. On that mesh the guest leaves a band partly filled, which at this coverage costs an energy that a lone atom wouldn't pay. The finer k-mesh moved r²SCAN+rVV10's barrier from 1.13 to 1.79 eV, so it probably depends on the cell's size too. On that mesh the guest leaves a band partly filled, which at this coverage costs an energy that a lone atom wouldn't pay. ", "r²SCAN+rVV10": 1.79, "HSE06+rVV10": 1.75, "rev-vdW-DF2": 1.4, "RPBE": 1.55}], "agreement": {"margin": 0.1, "all methods": {"on_each_member's_sign": {"agree": 3, "disagree": 0}, "on_each_pair's_order": {"agree": 3, "disagree": 0}}, "HSE06+rVV10 against r²SCAN+rVV10": {"on_each_member's_sign": {"agree": 3, "disagree": 0}, "on_each_pair's_order": {"agree": 3, "disagree": 0}, "mean_difference": -0.12, "mean_absolute_difference_as_percent_of_the_mean_size": 3.8, "mean_absolute_difference_in_changes_between_members_as_percent_of_their_mean_size": 6.2}, "rev-vdW-DF2 against r²SCAN+rVV10": {"on_each_member's_sign": {"agree": 3, "disagree": 0}, "on_each_pair's_order": {"agree": 3, "disagree": 0}, "mean_difference": -0.553, "mean_absolute_difference_as_percent_of_the_mean_size": 17.6, "mean_absolute_difference_in_changes_between_members_as_percent_of_their_mean_size": 12.7}, "RPBE against r²SCAN+rVV10": {"on_each_member's_sign": {"agree": 3, "disagree": 0}, "on_each_pair's_order": {"agree": 3, "disagree": 0}, "mean_difference": -0.407, "mean_absolute_difference_as_percent_of_the_mean_size": 12.9, "mean_absolute_difference_in_changes_between_members_as_percent_of_their_mean_size": 10.0}}}, {"quantity": "the atom's binding energy in the deepest minimum that was found at the opening with the sheet's atoms in their places, from the free atom (positive where it binds), in eV", "methods_and_checks": ["Plane-wave PAW DFT in our DFT code, on a neutral, free-standing sheet. r²SCAN+rVV10 (in TaS₂ and NbS₂, rev-vdW-DF2) relaxed the minima and paths, which the learned potential PET-MAD-S 1.6 proposed, and the other functionals are single points at its structures. The barriers are unchecked, as we found no measured one for a metal's passage through a known opening. Against related measurements, mostly on supported sheets or bulk crystals, r²SCAN+rVV10 missed two of our marks. Taking a top under the free atom's energy plus 0.3 eV as passable, it gave 4 of 5 reported outcomes (3 of them inferred with DFT's help), but not the only one that was blocked, Au at bilayer silica. For K on graphene it gave a binding 46% (0.46 eV) stronger, and a height just over 7% lower, than those on graphite, against marks of 25% and 7%. It met our marks on 6 bond lengths in graphene's holes (1.2% off on average; 4 are EXAFS fits of N-doped carbon powders) and on adatoms' sites and magnetism (5 of 6 right, but not Co's site). The search can miss a lower path or minimum. A second one, with other random starts and twice the effort, moved 5 of 58 random cases' barriers by over 0.1 eV: one down by 0.4 eV (53%), and four up by 8 to 14%. Another learned potential led DFT to a barrier over 0.1 eV lower in 2 of 27 (by 4 to 5%), and to such a deeper minimum in 1 of 28 (by 7% of its binding). Cells about twice as large moved 10 barriers by 0.05 eV on average (1.5% of their mean, but 45% of the smallest), and their binding energies by up to 7%, though the cases that depend most on the k-mesh weren't among them. In 4 cases VASP, on the same structures, differed by up to 0.02 eV in the barrier (at most 8%) and up to 0.13 eV in the binding energy (29% of that one)."], "members": [{"member": "no defect", "note": "The finer k-mesh moved r²SCAN+rVV10's binding energy from 0.45 to 0.26 eV, so it probably depends on the cell's size too. On that mesh the guest leaves a band partly filled, which at this coverage costs an energy that a lone atom wouldn't pay. The finer k-mesh moved r²SCAN+rVV10's barrier from 2.60 to 3.27 eV, so it probably depends on the cell's size too. On that mesh the guest leaves a band partly filled, which at this coverage costs an energy that a lone atom wouldn't pay.", "r²SCAN+rVV10": 0.26, "HSE06+rVV10": 0.32, "rev-vdW-DF2": 0.54, "RPBE": 0.01}, {"member": "one Se vacancy in the upper face", "note": "The finer k-mesh moved r²SCAN+rVV10's binding energy from 2.42 to 2.96 eV, so it probably depends on the cell's size too. The finer k-mesh moved r²SCAN+rVV10's barrier from 3.54 to 4.38 eV, so it probably depends on the cell's size too.", "r²SCAN+rVV10": 2.96, "HSE06+rVV10": 3.27, "rev-vdW-DF2": 2.96, "RPBE": 2.06}, {"member": "two Se vacancies, one in each face and as close as they can be", "note": "The finer k-mesh moved r²SCAN+rVV10's binding energy from 3.25 to 3.88 eV, so it probably depends on the cell's size too. On that mesh the guest leaves a band partly filled, which at this coverage costs an energy that a lone atom wouldn't pay. The finer k-mesh moved r²SCAN+rVV10's barrier from 1.13 to 1.79 eV, so it probably depends on the cell's size too. On that mesh the guest leaves a band partly filled, which at this coverage costs an energy that a lone atom wouldn't pay. ", "r²SCAN+rVV10": 3.88, "HSE06+rVV10": 4.27, "rev-vdW-DF2": 3.73, "RPBE": 2.81}], "agreement": {"margin": 0.1, "all methods": {"on_each_member's_sign": {"agree": 2, "disagree": 0}, "on_each_pair's_order": {"agree": 3, "disagree": 0}}, "HSE06+rVV10 against r²SCAN+rVV10": {"on_each_member's_sign": {"agree": 3, "disagree": 0}, "on_each_pair's_order": {"agree": 3, "disagree": 0}, "mean_difference": 0.253, "mean_absolute_difference_as_percent_of_the_mean_size": 10.7, "mean_absolute_difference_in_changes_between_members_as_percent_of_their_mean_size": 9.1}, "rev-vdW-DF2 against r²SCAN+rVV10": {"on_each_member's_sign": {"agree": 3, "disagree": 0}, "on_each_pair's_order": {"agree": 3, "disagree": 0}, "mean_difference": 0.0433, "mean_absolute_difference_as_percent_of_the_mean_size": 6.1, "mean_absolute_difference_in_changes_between_members_as_percent_of_their_mean_size": 11.9}, "RPBE against r²SCAN+rVV10": {"on_each_member's_sign": {"agree": 2, "disagree": 0}, "on_each_pair's_order": {"agree": 3, "disagree": 0}, "mean_difference": -0.74, "mean_absolute_difference_as_percent_of_the_mean_size": 31.3, "mean_absolute_difference_in_changes_between_members_as_percent_of_their_mean_size": 22.7}}}]}